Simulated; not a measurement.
{"formula": "BiGeSbO6", "space_group": "P312", "property": "effective masses", "method": {"name": "r²SCAN without spin–orbit coupling or phonons, as the bare bands' conductivity masses, averaged over each edge's carriers at 300 K", "program": "The DFT code and BoltzTraP2 26.3.1", "known_error": "Without spin–orbit coupling, masses in compounds of Tl, Pb, Bi, Po or At can be far off, and in our tests on two lead chalcogenides were about four times the measured ones or more."}, "notes": ["A carrier's mass is the harmonic mean over directions.", "The distance to the next band is the least at one k-point, among the states within 0.1 eV of the edge.", "Spin–orbit coupling on its heavy atoms can change the masses markedly.", "Coordinates of k are in the reciprocal axes of the conventional cell.", "The remaining notes are on the crystal's structure and ground state.", "With spin–orbit coupling a gap in r²SCAN is usually too narrow, so it needn't be nearer the real one than the gap without."], "values": {"electron_mass_mₑ": 0.45, "electron_masses_by_direction_mₑ": {"in the ab plane": 0.37, "along c": 0.72}, "electron_density_of_states_mass_mₑ": 0.45, "effective_density_of_conduction_states_at_300_K_per_cm3": 7.7e+18, "conduction_bottom_at": "A", "distance_to_the_next_conduction_band_eV": 1.62, "hole_mass_mₑ": 0.66, "hole_masses_by_direction_mₑ": {"in the ab plane": 0.8, "along c": 0.49}, "hole_density_of_states_mass_mₑ": 1.0, "effective_density_of_valence_states_at_300_K_per_cm3": 2.6e+19, "valence_top_at": "near k = (0.33, 0.33, 0.17)", "distance_to_the_next_valence_band_eV": 1.25}, "structure": {"cell": {"a": 5.139, "c": 5.016}, "sites": [["Bi", "1a", 0, 0, 0], ["Ge", "1d", "1/3", "2/3", 0.5], ["Sb", "1f", "2/3", "1/3", 0.5], ["O", "6l", 0.0118, 0.3778, 0.2868]], "relaxed_in": "r²SCAN", "starting_structure": "a calculated one, made by putting other elements into a structure from the Materials Project or the Crystallography Open Database and relaxing it with the learned potential PET-OMat"}, "ground_state": {"method": "r²SCAN", "program": "dft", "energy_above_hull_meV_per_atom": 4, "magnetic_order": "none"}, "notes_on_the_results": {"notes": ["The remaining notes are on the crystal's structure and ground state.", "Without spin–orbit coupling, a wide gap in r²SCAN of an oxide of Bi is typically within about 10% of the measured edge of absorption."]}, "run_times": {"this_property": ["r²SCAN single point with band energies, 4 runs (9 atoms, 96 k-points): from 7 s (bands at 1 k-point) to 23 s (bands at 187 k-points) on 4 vCPUs (AMD EPYC), summing to 66 s.", "r²SCAN single point with band energies, 2 runs (9 atoms, 96 k-points, bands at 320 k-points): 9 to 13 s each on 16 vCPUs (AMD EPYC).", "BoltzTraP2, band interpolation and Boltzmann transport (9 atoms, 2 bands, 412 irreducible k-points): 8 s on 4 vCPUs (AMD EPYC).", "Together these used 11 vCPU-minutes."]}}